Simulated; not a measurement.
{"formula": "Cs3NbSe4", "space_group": "Pnma", "property": "lattice thermal conductivity", "of": {"temperature_K": 600}, "method": {"name": "the phonons' Boltzmann equation with three-phonon, four-phonon and isotope scattering, and wave-like tunnelling between branches, on forces from r²SCAN+rVV10", "program": "The DFT code, phono3py 4.13 and FourPhonon 1.3, with our own scripts for the force constants", "known_error": "In our tests near 300 K, some in PBEsol, crystals that were too anharmonic for this method or had imaginary modes came out at 0.3 to 4 times the measured value."}, "notes": ["An element's sites are numbered in the order in which the structure lists them.", "Wavevectors q are in the reciprocal axes of the conventional cell.", "The remaining notes are on the crystal's structure and ground state.", "The gap in r²SCAN+rVV10 is typically 20 to 30% too narrow, by our tests."], "caution": "Some of these results are doubtful; see the notes after them.", "structure": {"cell": {"a": 10.241, "b": 11.822, "c": 10.249}, "sites": [["Cs", "4c", 0.1449, 0.25, 0.093], ["Cs", "8d", 0.0462, 0.5398, 0.2935], ["Nb", "4c", 0.2205, 0.25, 0.5203], ["Se", "4c", 0.0029, 0.25, 0.4303], ["Se", "4c", 0.2058, 0.25, 0.7536], ["Se", "8d", 0.1672, 0.5817, 0.9532]], "relaxed_in": "r²SCAN+rVV10", "starting_structure": "a measured one from the Crystallography Open Database"}, "values": {"conductivity_W_per_m_K": null}, "ground_state": {"method": "r²SCAN+rVV10", "program": "dft", "energy_above_hull_meV_per_atom": 0, "magnetic_order": "none"}, "notes_on_the_results": {"notes": ["The conductivity isn't settled, since at 600 K the calculated widths of its phonons are on average 15.1% of their frequencies, counting none as over 100%, and we trust this perturbation theory only up to 8%. Without four-phonon scattering, whose calculated rates are unsure once they are so high, the mean width would be 8.5%. The fitted force constants give no imaginary phonon.", "The solution itself came to 0.19 W/(m K), as a mean over directions. That and the figures below may be far off, and count as no values. In our tests, crystals that were too anharmonic mostly came out at 0.4 to 0.9 times their measured conductivities, but CuI at 4 times. The force constants were fitted to the forces in 46 randomly displaced supercells, with Born charges found by perturbation theory with r²SCAN.", "By direction, the solution came to 0.18 W/(m K) along a, 0.20 along b and 0.17 along c.", "The heat capacity is 1.06 MJ/(m³ K). In displacements as large as classical thermal motion's, the cubic forces are 30% of the harmonic ones. The strongest bonds set that figure, which says little of a loosely held atom. Over all the modes, most of which carry little heat, the phonons' widths are on average 15.1% of their frequencies, and would be 8.5% without four-phonon scattering. Four-phonon collisions make 34% of the scattering of those that carry the heat.", "Half of the heat is carried by phonons below 24 cm⁻¹, and nine tenths below 71, in a spectrum that reaches 337 and whose widest gap runs from 119 to 251. Half is carried by free paths of over 0.79 nm, in modes that hold 1.9% of the heat capacity. Half is carried by phonons that are faster than 0.84 km/s, and half by those that live longer than 1.0 ps. These medians follow whichever modes still carry the heat, so more scattering can raise them.", "By frequency, in steps of 10 cm⁻¹ from zero, the shares of the heat are 21, 21, 15, 11, 8, 8, 6, 4 and 3%, with 3% above 90. By branch, counted from the lowest at each wavevector, the first 6 carry 9, 29, 8, 5, 2 and 1%, and the other 90 together 45%.", "These are the 8 modes with the largest shares of the heat on this mesh of 125 wavevectors, each with its number of equivalent wavevectors, its frequency, speed and lifetime, and their joint share: branch 2 at q = (1/5, 0, 0), ×2, 8 cm⁻¹, 1.2 km/s, 22 ps, 8.8%; branch 2 at q = (0, 0, 1/5), ×2, 8 cm⁻¹, 1.2 km/s, 20 ps, 8.0%; branch 2 at q = (1/5, 0, 1/5), ×4, 13 cm⁻¹, 1.4 km/s, 4.1 ps, 3.5%; branch 2 at q = (1/5, 1/5, 0), ×4, 10 cm⁻¹, 1.2 km/s, 4.3 ps, 2.6%; branch 2 at q = (0, 1/5, 1/5), ×4, 11 cm⁻¹, 1.2 km/s, 2.9 ps, 1.7%; branch 1 at q = (1/5, 1/5, 0), ×4, 10 cm⁻¹, 1.1 km/s, 2.9 ps, 1.4%; branch 3 at q = (0, 1/5, 0), ×2, 13 cm⁻¹, 2.1 km/s, 1.2 ps, 1.2%; branch 3 at q = (1/5, 0, 0), ×2, 16 cm⁻¹, 2.3 km/s, 0.81 ps, 1.1%. The modes nearest Γ also stand for the longer waves that the mesh misses, so their shares, and those of the lowest frequencies, depend on the mesh. The four-phonon rates are sampled at random, so the lifetime and share of a mode that is scattered mostly that way can be far off.", "It would be 22% higher without four-phonon scattering, the same with one isotope of each element, and the same by relaxation times. Tunnelling between modes gives 79% of it, or 0.15 W/(m K), which is left out of the shares of the heat above. Our own correction for the longest sound waves, which phono3py's mesh samples poorly, gives 3% of the conductivity. In grains of 100 nm, whose walls scatter every phonon, it is 0.18 W/(m K), or 95% as much. That includes 0.15 W/(m K) of tunnelling, which was calculated again with the walls' scattering added to the modes' widths. Of the heat in those grains, tunnelling aside, half is carried below 26 cm⁻¹ and nine tenths below 72, and the lowest three branches carry 43%. With tunnelling, the conductivity within such a grain is 0.18 W/(m K) along a, 0.20 along b and 0.17 along c. Tunnelling isn't calculated again for the mean values without four-phonon scattering and with one isotope of each element, but is held at 0.15 W/(m K).", "By the fitted force constants, the lowest optical mode at Γ is 18 cm⁻¹, moving the atoms mostly along b, with 65% of its kinetic energy on Cs (51% on Cs1 and 14% on Cs2) and 29% on Se (26% on Se3); and the lowest mode of the waves that double the cell, at q = (1/2, 0, 0), is 14 cm⁻¹, moving the atoms mostly along b, with 49% of its kinetic energy on Cs (27% on Cs1 and 22% on Cs2) and 41% on Se (32% on Se3). Under 40 cm⁻¹ the fit can be off by tens of cm⁻¹, and can hide a weak instability. A mode can be low because its atoms are heavy, so these shares needn't show which atom is held most loosely.", "At 600 K its phonons are strongly damped. Heat then also shifts their frequencies, which is left out, and can change the value by a third or more.", "A separate calculation of its harmonic spectrum, by frozen waves, found no imaginary mode at its own wavevectors.", "The remaining notes are on the crystal's structure and ground state.", "Learned potentials relaxed some other structures of this formula and put them higher, and DFT didn't calculate them, so one may still be lower."]}, "run_times": {"this_property": ["Drawing of randomly displaced supercells: 2 s on 4 vCPUs (Intel Xeon).", "r²SCAN+rVV10 single point, 50 runs: from 13 s (96 atoms, 2 k-points) to 3.0 min (160 atoms, 4 k-points) on 16 vCPUs, summing to 55 min.", "r²SCAN DFPT permittivity and Born charges with their ground state (32 atoms, 3×3×3 k-mesh, further k-points of its own for the field's response): 53 s on 16 vCPUs (AMD EPYC).", "phono3py and FourPhonon, phonon Boltzmann transport with three-phonon scattering and randomly sampled four-phonon processes, after a fit of force constants to given forces (32 atoms, 125 three-phonon q-points): 3.9 min on 16 vCPUs (AMD EPYC).", "Together these used 16 vCPU-hours."]}}